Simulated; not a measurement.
{"formula": "ZnS", "space_group": "P3m1", "property": "quasiparticle band gap", "method": {"name": "G₀W₀ from r²SCAN, without phonons or spin–orbit coupling, but for the values that name the coupling", "program": "dft", "known_error": "In our tests on 44 semiconductors without heavy atoms, none an oxide, G₀W₀ from r²SCAN missed the measured band gap by 0.15 eV on average, and was more often too wide."}, "notes": ["For the gap with spin–orbit coupling, each band edge is moved as the coupling moves it in r²SCAN.", "Excitons absorb light below this gap: by some tens of meV in a covalent semiconductor, by up to several tenths of an eV in an oxide, and by 1 to 4 eV where molecular ions or separate groups, such as NO₂⁻ or VO₄³⁻, hold them.", "The DFT code gives the quasiparticle levels, and our own scripts extrapolate them in plane waves and k-points and interpolate them onto a denser mesh of k-points."], "structure": {"cell": {"a": 3.81, "c": 31.133}, "sites": [["Zn", "1a", 0, 0, 0], ["Zn", "1a", 0, 0, 0.2002], ["Zn", "1a", 0, 0, 0.4004], ["Zn", "1a", 0, 0, 0.7002], ["Zn", "1b", "1/3", "2/3", 0.1001], ["Zn", "1b", "1/3", "2/3", 0.5003], ["Zn", "1b", "1/3", "2/3", 0.8001], ["Zn", "1c", "2/3", "1/3", 0.3003], ["Zn", "1c", "2/3", "1/3", 0.6002], ["Zn", "1c", "2/3", "1/3", 0.9001], ["S", "1a", 0, 0, 0.0749], ["S", "1a", 0, 0, 0.2751], ["S", "1a", 0, 0, 0.4753], ["S", "1a", 0, 0, 0.7751], ["S", "1b", "1/3", "2/3", 0.1752], ["S", "1b", "1/3", "2/3", 0.5752], ["S", "1b", "1/3", "2/3", 0.8751], ["S", "1c", "2/3", "1/3", 0.3753], ["S", "1c", "2/3", "1/3", 0.6752], ["S", "1c", "2/3", "1/3", 0.975]], "relaxed_in": "r²SCAN", "starting_structure": "a calculated one from the Materials Project"}, "values": {"band_gap_eV": 3.7, "gap_type": "direct", "valence_top_at": "Γ", "conduction_bottom_at": "Γ", "least_direct_gap_eV": 3.7, "numerical_error_eV": 0.07, "quasiparticle_weight_at_valence_top": 0.78, "quasiparticle_weight_at_conduction_bottom": 0.82, "gap_between_the_same_states_in_r²SCAN_eV": 2.72, "gap_between_the_same_states_with_bare_exchange_eV": 10.0, "band_gap_with_spin_orbit_eV": 3.68, "least_direct_gap_with_spin_orbit_eV": 3.68}, "measured": ["Measured on ZnS (sphalerite, F-43m): band gap 3.6 eV (at Γ).", "Measured on ZnS (F-43m): band gap 3.7 eV (295 K, optical transmission).", "Measured on ZnS (β (cubic)): band gap 3.6 eV (direct).", "Measured on ZnS (zincblende, F-43m): band gap 3.7 eV (300 K).", "Measured on ZnS (zinc blende, F-43m): band gap 3.7 eV.", "Measured on ZnS (β, F-43m): band gap 3.6 eV (0 K)."], "ground_state": {"method": "r²SCAN", "program": "dft", "energy_above_hull_meV_per_atom": 0, "band_gap_eV": 2.72, "magnetic_order": "none"}, "notes_on_the_results": {"notes": ["On 36 k-points, with the screening and the empty bands cut off at 100 eV, G₀W₀'s gap is an unconverged 3.65 eV. Extrapolating the mesh, from 16 and 36 points, changes that by +0.04 eV. Extrapolating the basis, by runs with harder PAW files and cutoffs of up to 260 eV on a coarser mesh, and by a remainder that is fitted to higher cutoffs in small cells, changes it by +0.01 eV. The numerical error is about ±0.07 eV, mostly from the basis.", "Spin–orbit coupling changes r²SCAN's gap by under 0.02 eV."]}, "run_times": {"this_property": ["G₀W₀@r²SCAN quasiparticle energies with their ground state, 3 runs (20 atoms): from 39 s (4 k-points, 979 bands, 100 eV screening cutoff) to 72 s (9 k-points, 979 bands, 100 eV screening cutoff) on 4 vCPUs (AMD EPYC), summing to 2.7 min.", "G₀W₀@r²SCAN quasiparticle energies with their ground state, 2 runs (20 atoms): 36 s (4 k-points, 2,014 bands, 165 eV screening cutoff) and 37 s (16 k-points, 979 bands, 100 eV screening cutoff) on 16 vCPUs (AMD EPYC).", "G₀W₀@r²SCAN quasiparticle energies with their ground state, 2 runs (20 atoms): 70 s (36 k-points, 979 bands, 100 eV screening cutoff) and 74 s (4 k-points, 3,856 bands, 260 eV screening cutoff) on 60 vCPUs (Intel Xeon).", "r²SCAN single point with band energies (20 atoms, 36 k-points, bands at 5 k-points): 11 s on 4 vCPUs (AMD EPYC).", "r²SCAN+SOC single point with band energies (20 atoms, 36 k-points, with a search for the band edges over many further k-points): 18 s on 16 vCPUs (AMD EPYC).", "Together these used 3.0 vCPU-hours."]}}